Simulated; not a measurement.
{"series": "Al(CH3)3F* → Al(CH3)2F* + CH3*, on the clean faces of conductors", "what_changes": "the face", "about": "These values are gathered from the members' own records, and the series may have further members that aren't given here. A pair of members is compared in the methods that have both. The methods disagree on it if two put it in opposite orders, each by more than any stated margin, and it's otherwise too close to tell if one is within that margin. Signs are counted likewise. A percentage is null where the mean size is within the margin. Agreement between methods doesn't show that they're right.", "quantities": [{"quantity": "the reaction's energy, in eV", "methods_and_checks": ["Plane-wave PAW DFT. rev-vdW-DF2 made the structures and vibrations, from starts that learned potentials proposed, and r²SCAN+rVV10, optB88-vdW and RPBE are single points on those structures. optB88-vdW is close kin to rev-vdW-DF2, so their agreement shows little, and RPBE has no dispersion, so it binds large fragments too weakly. A star marks what is adsorbed. Each fragment is alone in its cell on a clean face, where a film that grows is crowded and rough. Energies are electronic, with no zero-point energy unless they say so. Against 9 binding energies of H, O and small molecules on Ru, Rh and Ir, derived from measurements, the mean absolute error was 0.33 eV (29% of the mean size) in rev-vdW-DF2, 0.49 (43%) in r²SCAN+rVV10, 0.33 (29%) in optB88-vdW and 0.29 (25%) in RPBE. In rev-vdW-DF2, all of them were too strong. RPBE's error is mostly that of NH₃ and two alkanes, which it binds too weakly or not at all. In rev-vdW-DF2, 7 differences between them of over 0.2 eV (0.61 on average) were 25% off, and 100% had the right sign. So rev-vdW-DF2 missed our pass mark (0.2 eV and 25%, with differences under 50% off and 85% right in sign). Trends between faces are barely tested. No measured case had a halogen, a precursor or a large ligand, or was on Mo or a compound. In all 26 whole reactions that were checked against tabulated enthalpies (of metal halides, carbonyls and RuO₄), all four methods put the way from the gaseous precursor to the film too far uphill, by a mean 1.6 to 1.9 eV a molecule (47% to 57% of the mean size). Their spread doesn't show this error, and how it's shared among the steps is unknown."], "members": [{"member": "Al₃Ta(110)", "rev-vdW-DF2": -0.5, "r²SCAN+rVV10": -0.62, "optB88-vdW": -0.38, "RPBE": -0.36}, {"member": "Al₃Ti(110)", "rev-vdW-DF2": -0.4, "r²SCAN+rVV10": -0.46, "optB88-vdW": -0.29, "RPBE": -0.2}, {"member": "D0₂₃-ZrAl₃(110)", "rev-vdW-DF2": -0.5, "r²SCAN+rVV10": -0.52, "optB88-vdW": -0.41, "RPBE": -0.47}, {"member": "IrAl(110)", "rev-vdW-DF2": -0.51, "r²SCAN+rVV10": -0.45, "optB88-vdW": -0.55, "RPBE": -0.67}, {"member": "Mo(110)", "note": "Al(CH3)2F* has a pose 0.16 eV lower in rev-vdW-DF2 that counts as broken, though its Al–C distance is only 2.73 Å, so its energy depends on where a bond is taken to end.", "rev-vdW-DF2": -1.09, "r²SCAN+rVV10": -1.12, "optB88-vdW": -1.02, "RPBE": -1.03}, {"member": "Mo(111)", "rev-vdW-DF2": -1.69, "r²SCAN+rVV10": -1.92, "optB88-vdW": -1.46, "RPBE": -1.36}, {"member": "Mo(321)", "note": "Al(CH3)3F* is 0.19 eV higher in rev-vdW-DF2 in the lowest pose found with no bond past the usual limit.", "rev-vdW-DF2": -1.26, "r²SCAN+rVV10": -1.45, "optB88-vdW": -1.22, "RPBE": -1.25}, {"member": "Pt(111)", "rev-vdW-DF2": -0.65, "r²SCAN+rVV10": -0.6, "optB88-vdW": -0.67, "RPBE": -0.76}, {"member": "Rh(111)", "note": "Al(CH3)3F* has a pose 1.31 eV lower in rev-vdW-DF2 that counts as broken, though its Al–C distance is only 2.74 Å, so its energy depends on where a bond is taken to end.", "rev-vdW-DF2": -1.49, "r²SCAN+rVV10": -1.75, "optB88-vdW": -1.21, "RPBE": -0.81}, {"member": "RhAl(110)", "rev-vdW-DF2": -0.92, "r²SCAN+rVV10": -1.03, "optB88-vdW": -0.7, "RPBE": -0.67}, {"member": "RuAl(100)", "rev-vdW-DF2": -0.18, "r²SCAN+rVV10": -0.04, "optB88-vdW": -0.26, "RPBE": -0.45}, {"member": "RuAl(110)", "note": "Al(CH3)3F* is 0.11 eV higher in rev-vdW-DF2 in the lowest pose found with no bond past the usual limit.", "rev-vdW-DF2": -1.06, "r²SCAN+rVV10": -1.14, "optB88-vdW": -0.97, "RPBE": -0.99}, {"member": "W(110)", "note": "Al(CH3)3F* has a pose 0.84 eV lower in rev-vdW-DF2 that counts as broken, though its Al–C distance is only 2.71 Å, so its energy depends on where a bond is taken to end. Al(CH3)2F* is 0.14 eV higher in rev-vdW-DF2 in the lowest pose found with no bond past the usual limit.", "rev-vdW-DF2": -1.43, "r²SCAN+rVV10": -1.6, "optB88-vdW": -1.16, "RPBE": -1.18}, {"member": "γ-TiAl(110)", "rev-vdW-DF2": -0.36, "r²SCAN+rVV10": -0.45, "optB88-vdW": -0.26, "RPBE": -0.21}], "agreement": {"margin": 0.05, "all methods but RPBE": {"on_each_member's_sign": {"agree": 13, "disagree": 0, "too_close_to_tell": 1}, "on_each_pair's_order": {"agree": 77, "disagree": 3, "too_close_to_tell": 11}}, "all methods": {"on_each_member's_sign": {"agree": 13, "disagree": 0, "too_close_to_tell": 1}, "on_each_pair's_order": {"agree": 71, "disagree": 12, "too_close_to_tell": 8}}, "r²SCAN+rVV10 against rev-vdW-DF2": {"on_each_member's_sign": {"agree": 13, "disagree": 0, "too_close_to_tell": 1}, "on_each_pair's_order": {"agree": 83, "disagree": 0, "too_close_to_tell": 8}, "mean_difference": -0.0793, "mean_absolute_difference_as_percent_of_the_mean_size": 13.4, "mean_absolute_difference_in_changes_between_members_as_percent_of_their_mean_size": 23.7}, "optB88-vdW against rev-vdW-DF2": {"on_each_member's_sign": {"agree": 14, "disagree": 0}, "on_each_pair's_order": {"agree": 80, "disagree": 1, "too_close_to_tell": 10}, "mean_difference": 0.106, "mean_absolute_difference_as_percent_of_the_mean_size": 14.6, "mean_absolute_difference_in_changes_between_members_as_percent_of_their_mean_size": 23.1}, "RPBE against rev-vdW-DF2": {"on_each_member's_sign": {"agree": 14, "disagree": 0}, "on_each_pair's_order": {"agree": 74, "disagree": 9, "too_close_to_tell": 8}, "mean_difference": 0.116, "mean_absolute_difference_as_percent_of_the_mean_size": 22.5, "mean_absolute_difference_in_changes_between_members_as_percent_of_their_mean_size": 46.3}}}, {"quantity": "the barrier, as the rise from the reactants to the highest of them, the top and the products, in eV", "methods_and_checks": ["Plane-wave PAW DFT. rev-vdW-DF2 made the structures and vibrations, from starts that learned potentials proposed, and r²SCAN+rVV10, optB88-vdW and RPBE are single points on those structures. optB88-vdW is close kin to rev-vdW-DF2, so their agreement shows little, and RPBE has no dispersion, so it binds large fragments too weakly. A star marks what is adsorbed. Each fragment is alone in its cell on a clean face, where a film that grows is crowded and rough. Energies are electronic, with no zero-point energy unless they say so. Against 15 barriers of small molecules on Ru, Rh, Ir and NiAl, derived from measurements (three are those of functionals that match molecular beams, one of them RPBE), the mean absolute error was 0.41 eV (46% of the mean size) in rev-vdW-DF2, 0.50 (55%) in r²SCAN+rVV10, 0.35 (39%) in optB88-vdW and 0.16 (18%) in RPBE. On average rev-vdW-DF2 put the 7 from the gas 0.56 eV (77%) too low, the 5 splittings on the surface 0.29 eV (31%) too low and the 3 recombinations 0.28 eV (22%) too high. In rev-vdW-DF2, 29 differences between them of over 0.2 eV (0.87 on average) were 58% off, and 86% had the right sign. So rev-vdW-DF2 missed our pass mark (0.2 eV and 25%, with differences under 50% off and 85% right in sign). RPBE met it. Trends between faces are barely tested. No measured case had a halogen, a precursor or a large ligand, or was on Mo or a silicide. In all 26 whole reactions that were checked against tabulated enthalpies (of metal halides, carbonyls and RuO₄), all four methods put the way from the gaseous precursor to the film too far uphill, by a mean 1.6 to 1.9 eV a molecule (47% to 57% of the mean size). Their spread doesn't show this error, and how it's shared among the steps is unknown."]}]}